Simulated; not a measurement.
{"series": "SiBr2* → SiBr* + Br* on NbSi₂(10-12)", "what_changes": "the layer that covers the face", "about": "These values are gathered from the members' own records, and the series may have further members that aren't given here. A pair of members is compared in the methods that have both. The methods disagree on it if two put it in opposite orders, each by more than any stated margin, and it's otherwise too close to tell if one is within that margin. Signs are counted likewise. A percentage is null where the mean size is within the margin. Agreement between methods doesn't show that they're right.", "quantities": [{"quantity": "the top above the free molecule, in eV", "methods_and_checks": ["Plane-wave PAW DFT. rev-vdW-DF2 made the structures and vibrations, from starts that learned potentials proposed, and r²SCAN+rVV10, optB88-vdW and RPBE are single points on those structures. optB88-vdW is close kin to rev-vdW-DF2, so their agreement shows little. RPBE has no dispersion, so it binds large fragments too weakly, to the slab and to each other. A star marks what is adsorbed. Energies are electronic, with no zero-point energy unless they say so. PET-MAD ran with D3 dispersion. A covered cell keeps its whole layer, and no barrier to getting through that is counted. Against 15 barriers of small molecules on Ru, Rh, Ir and NiAl, derived from measurements (three are those of functionals that match molecular beams, one of them RPBE), the mean absolute error was 0.41 eV (46% of the mean size) in rev-vdW-DF2, 0.50 (55%) in r²SCAN+rVV10, 0.35 (39%) in optB88-vdW and 0.16 (18%) in RPBE. On average rev-vdW-DF2 put the 7 from the gas 0.56 eV (77%) too low, the 5 splittings on the surface 0.29 eV (31%) too low and the 3 recombinations 0.28 eV (22%) too high. In rev-vdW-DF2, 29 differences between them of over 0.2 eV (0.87 on average) were 58% off, and 86% had the right sign. So rev-vdW-DF2 missed our pass mark (0.2 eV and 25%, with differences under 50% off and 85% right in sign). RPBE met it. Trends between faces are barely tested. No measured case had a halogen, a precursor or a large ligand, or was on Mo or a silicide. That check is of clean faces. Among spectators only two values were checked, water's binding among O on Ru and CO's barrier to burning among O on Rh (with 0.44 of a layer, against the measured 0.5), and the mean absolute error was 0.18 eV (20% of the mean size) in rev-vdW-DF2, 0.33 (37%) in r²SCAN+rVV10, 0.18 (21%) in optB88-vdW and 0.27 (30%) in RPBE. These are too few for a pass."], "members": [{"member": "none", "rev-vdW-DF2": -2.05, "r²SCAN+rVV10": -2.28, "optB88-vdW": -1.96, "RPBE": -1.16}, {"member": "Si*, 24 in the cell, or 15.6 a nm²", "note": "Its own record lists doubts. ", "rev-vdW-DF2": -2.18, "r²SCAN+rVV10": -2.49, "optB88-vdW": -2.56, "RPBE": -1.15}], "agreement": {"margin": 0.05, "all methods but RPBE": {"on_each_member's_sign": {"agree": 2, "disagree": 0}, "on_each_pair's_order": {"agree": 1, "disagree": 0}}, "all methods": {"on_each_member's_sign": {"agree": 2, "disagree": 0}, "on_each_pair's_order": {"agree": 0, "disagree": 0, "too_close_to_tell": 1}}, "r²SCAN+rVV10 against rev-vdW-DF2": {"on_each_member's_sign": {"agree": 2, "disagree": 0}, "on_each_pair's_order": {"agree": 1, "disagree": 0}, "mean_difference": -0.27, "mean_absolute_difference_as_percent_of_the_mean_size": 12.8, "mean_absolute_difference_in_changes_between_members_as_percent_of_their_mean_size": 61.5}, "optB88-vdW against rev-vdW-DF2": {"on_each_member's_sign": {"agree": 2, "disagree": 0}, "on_each_pair's_order": {"agree": 1, "disagree": 0}, "mean_difference": -0.145, "mean_absolute_difference_as_percent_of_the_mean_size": 11.1, "mean_absolute_difference_in_changes_between_members_as_percent_of_their_mean_size": 361.5}, "RPBE against rev-vdW-DF2": {"on_each_member's_sign": {"agree": 2, "disagree": 0}, "on_each_pair's_order": {"agree": 0, "disagree": 0, "too_close_to_tell": 1}, "mean_difference": 0.96, "mean_absolute_difference_as_percent_of_the_mean_size": 45.4, "mean_absolute_difference_in_changes_between_members_as_percent_of_their_mean_size": 107.7}}}]}